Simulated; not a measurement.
{"material": "amorphous BScO₃ on GaN", "family": "amorphous insulators on GaN and silicon carbide", "design": {"channel": "GaN", "host": "B", "guest": "Sc", "share": 0.5, "nitrogen": 0}, "what": "one cell of amorphous BScO₃", "formula": "Sc24B24O72", "method": "Quenched from the melt with the learned potential PET-MAD, which also gave the vibrations, and relaxed with its cell in r²SCAN (our DFT code). The gap with vibrations is from one snapshot, so its difference from the gap at rest is noisy. A gap is at Γ. It passes over one filled level for every 20 anions, and up to as many empty ones that are spread over fewer than ten atoms. The optical permittivity is from r²SCAN in VASP.", "check_against_measurements": {"summary": "Barriers for holes were compared with 18 photoemission values from three groups, mostly of simple oxides on GaN. A change of insulator within one group's values was 0.63 eV off, against 1.03 eV for predicting no change, but among the metal oxides alone it was hardly better than predicting no change. Barriers for electrons failed the same check (1.6 eV off, no better than no change), and oxynitrides, the interface's own dipole and the other properties are unchecked.", "properties": {"barrier for holes": {"bar": "missed, with an error in a change of 0.63 eV, where 0.5 was allowed and predicting no change gives 1.03", "least_change_taken_as_resolved": "0.65 eV"}}, "failed": {"barrier for electrons": "an error in a change of 1.63 eV, against a bar of 0.50 and 1.60 for predicting no change"}}, "known_limit": "Against 12 measured cases on GaN and SiC, ten of this method's conduction edges were within about 0.8 eV, as often high as low. MgO's was about 3 eV too low, and that of an oxide of Al and Ti 1.5 eV too high. So a change in the barrier for electrons between insulators was no better than predicting none.", "caveats": ["By our own rule, a cell is partly crystallised if its cations' strongest Bragg peak is over half a perfect crystal's. Glassy ones have 0.15 to 0.4 of it, and some lie between.", "The hybrid's gaps of these glasses can miss those of real films by about 2 eV either way. Silica's is 9.9 eV against a measured 8.9 (Afanas'ev and Stesmans, 2000), and MgO's barriers on GaN are 2.3 eV for holes and 0.1 for electrons, against a measured 1.2 and 2.8 (Supardan and colleagues, 2019)."], "quench_ps": 13.8, "partly_crystallised": false, "density_g_cm3": 2.398, "optical_permittivity_zz": 2.745, "gap_ev": {"r2scan": 4.841, "hse06": 6.131, "dielectric_dependent_pbe0": 7.796, "dielectric_dependent_pbe0_with_vibrations": 7.69}, "cations": {"B": {"anions_around": 3.0, "median_bond_angstrom": 1.372}, "Sc": {"anions_around": 5.708, "median_bond_angstrom": 2.113}}, "largest_force_left_ev_angstrom": 0.048, "structure_from_learned_potential": {"lattice_angstrom": [[12.008, 0.0, 0.0], [0.0, 12.008, 0.0], [0.0, 0.0, 12.008]], "sites_fractional": [["O", 0.5668, 0.4916, 0.1315], ["B", 0.918, 0.5068, 0.9933], ["Sc", 0.387, 0.2473, 0.5731], ["B", 0.2336, 0.6756, 0.4139], ["Sc", 0.9737, 0.8734, 0.7736], ["O", 0.8307, 0.5, 0.6489], ["O", 0.2453, 0.7181, 0.1636], ["O", 0.7819, 0.0088, 0.016], ["O", 0.9603, 0.6786, 0.5226], ["Sc", 0.9451, 0.0669, 0.9759], ["O", 0.1231, 0.6119, 0.8818], ["Sc", 0.8411, 0.6663, 0.667], ["O", 0.6455, 0.6505, 0.9663], ["O", 0.9631, 0.5243, 0.3165], ["Sc", 0.8019, 0.7378, 0.9407], ["B", 0.8281, 0.9739, 0.366], ["O", 0.0198, 0.1744, 0.7148], ["B", 0.3397, 0.6702, 0.1124], ["O", 0.0162, 0.4481, 0.5895], ["Sc", 0.2809, 0.6052, 0.8518], ["O", 0.3645, 0.0911, 0.5991], ["O", 0.3621, 0.4178, 0.2331], ["O", 0.3579, 0.3381, 0.4138], ["O", 0.537, 0.3417, 0.9586], ["O", 0.7206, 0.2918, 0.1217], ["O", 0.9816, 0.6962, 0.7673], ["Sc", 0.2834, 0.4695, 0.5325], ["O", 0.338, 0.7186, 0.3915], ["Sc", 0.6173, 0.6486, 0.1303], ["O", 0.0478, 0.7046, 0.1679], ["O", 0.4216, 0.5571, 0.4791], ["O", 0.5264, 0.7201, 0.4142], ["Sc", 0.5758, 0.3763, 0.8004], ["O", 0.2981, 0.5028, 0.7059], ["O", 0.5535, 0.2792, 0.5159], ["O", 0.7597, 0.9155, 0.4361], ["O", 0.4494, 0.9682, 0.2481], ["O", 0.4294, 0.3489, 0.716], ["B", 0.4339, 0.6577, 0.4385], ["Sc", 0.7253, 0.908, 0.1496], ["O", 0.7047, 0.3405, 0.4094], ["O", 0.268, 0.2101, 0.2018], ["Sc", 0.8397, 0.9742, 0.5832], ["B", 0.6516, 0.6119, 0.8572], ["B", 0.2651, 0.8404, 0.7428], ["Sc", 0.4288, 0.4452, 0.0548], ["B", 0.1514, 0.9318, 0.888], ["B", 0.997, 0.11, 0.3912], ["Sc", 0.7254, 0.266, 0.5739], ["O", 0.5341, 0.3736, 0.3309], ["O", 0.9066, 0.0415, 0.426], ["O", 0.0759, 0.0166, 0.8823], ["O", 0.846, 0.0147, 0.8299], ["B", 0.9069, 0.4255, 0.6235], ["O", 0.2054, 0.6263, 0.5097], ["O", 0.6144, 0.0407, 0.1601], ["Sc", 0.455, 0.8126, 0.2787], ["B", 0.4884, 0.2431, 0.9892], ["O", 0.4413, 0.7046, 0.1506], ["O", 0.0417, 0.1848, 0.4596], ["O", 0.1587, 0.8719, 0.7865], ["O", 0.3106, 0.9177, 0.6714], ["B", 0.593, 0.3299, 0.4223], ["B", 0.0073, 0.08, 0.1806], ["O", 0.0189, 0.9831, 0.121], ["B", 0.2841, 0.0266, 0.6438], ["B", 0.8703, 0.7012, 0.4598], ["O", 0.8862, 0.311, 0.6224], ["O", 0.3141, 0.7469, 0.7746], ["O", 0.1504, 0.6739, 0.3329], ["O", 0.947, 0.8395, 0.9434], ["Sc", 0.6855, 0.1559, 0.0415], ["O", 0.8452, 0.8397, 0.6748], ["Sc", 0.6963, 0.4148, 0.2375], ["O", 0.5843, 0.5346, 0.814], ["B", 0.1477, 0.6945, 0.2192], ["B", 0.3672, 0.2043, 0.1553], ["O", 0.7669, 0.6865, 0.5103], ["Sc", 0.8781, 0.6392, 0.2107], ["Sc", 0.0618, 0.8375, 0.0596], ["O", 0.6167, 0.8046, 0.2318], ["O", 0.8267, 0.9736, 0.2554], ["B", 0.9663, 0.421, 0.2639], ["O", 0.1956, 0.8877, 0.9805], ["B", 0.7747, 0.9627, 0.9054], ["B", 0.4176, 0.3797, 0.3256], ["O", 0.0399, 0.0917, 0.2877], ["B", 0.5082, 0.053, 0.2031], ["O", 0.7154, 0.5935, 0.2646], ["B", 0.0684, 0.0756, 0.681], ["O", 0.3328, 0.5934, 0.0305], ["O", 0.3903, 0.2627, 0.0527], ["O", 0.0019, 0.9885, 0.6487], ["O", 0.8402, 0.2046, 0.9395], ["Sc", 0.8895, 0.3148, 0.0836], ["O", 0.9666, 0.1657, 0.1169], ["O", 0.463, 0.1587, 0.1993], ["Sc", 0.8452, 0.1947, 0.7664], ["O", 0.9322, 0.6062, 0.9328], ["O", 0.8563, 0.5167, 0.0899], ["O", 0.868, 0.366, 0.2507], ["O", 0.7134, 0.8723, 0.8947], ["Sc", 0.0535, 0.553, 0.4567], ["O", 0.3628, 0.4495, 0.8787], ["O", 0.1598, 0.43, 0.4204], ["B", 0.0184, 0.6353, 0.8562], ["O", 0.6989, 0.2892, 0.7387], ["O", 0.7393, 0.6575, 0.7998], ["B", 0.36, 0.4286, 0.7664], ["O", 0.7922, 0.7524, 0.1099], ["O", 0.955, 0.4081, 0.9607], ["O", 0.7732, 0.118, 0.6255], ["Sc", 0.692, 0.7398, 0.3731], ["O", 0.238, 0.3127, 0.5963], ["Sc", 0.0758, 0.2826, 0.5861], ["Sc", 0.2058, 0.3404, 0.286], ["O", 0.538, 0.1466, 0.9676], ["O", 0.0601, 0.3793, 0.2148], ["O", 0.1813, 0.076, 0.6625], ["O", 0.869, 0.7361, 0.3509]]}, "structure_after_r2scan": {"lattice_angstrom": [[11.847, -0.109, 0.031], [-0.109, 12.235, -0.061], [0.031, -0.061, 11.899]], "sites_fractional": [["O", 0.5687, 0.4888, 0.1301], ["B", 0.9198, 0.5063, 0.9896], ["Sc", 0.38, 0.2451, 0.5677], ["B", 0.2333, 0.6777, 0.4193], ["Sc", 0.9734, 0.873, 0.7743], ["O", 0.8348, 0.5015, 0.6593], ["O", 0.2525, 0.7137, 0.171], ["O", 0.7987, 0.0219, 0.0283], ["O", 0.9613, 0.676, 0.5243], ["Sc", 0.9547, 0.0829, 0.9726], ["O", 0.1218, 0.6094, 0.8725], ["Sc", 0.8373, 0.6673, 0.6647], ["O", 0.6426, 0.6471, 0.9654], ["O", 0.968, 0.5281, 0.3134], ["Sc", 0.8016, 0.7345, 0.9404], ["B", 0.8274, 0.9636, 0.3625], ["O", 0.0177, 0.1709, 0.725], ["B", 0.3425, 0.6645, 0.1143], ["O", 0.0159, 0.444, 0.5861], ["Sc", 0.2824, 0.6056, 0.8484], ["O", 0.3612, 0.0901, 0.593], ["O", 0.3638, 0.4167, 0.2299], ["O", 0.3558, 0.3382, 0.4107], ["O", 0.5358, 0.3444, 0.9531], ["O", 0.7213, 0.2948, 0.1228], ["O", 0.9774, 0.6997, 0.7677], ["Sc", 0.2847, 0.4699, 0.529], ["O", 0.34, 0.7186, 0.3966], ["Sc", 0.6195, 0.6448, 0.1322], ["O", 0.0513, 0.7148, 0.1699], ["O", 0.4243, 0.5566, 0.4744], ["O", 0.53, 0.7198, 0.4134], ["Sc", 0.5716, 0.3791, 0.7941], ["O", 0.2952, 0.5032, 0.7031], ["O", 0.5506, 0.2744, 0.513], ["O", 0.7572, 0.9084, 0.4359], ["O", 0.444, 0.9601, 0.2386], ["O", 0.4232, 0.351, 0.709], ["B", 0.4367, 0.6572, 0.4379], ["Sc", 0.7221, 0.9019, 0.1359], ["O", 0.7066, 0.3429, 0.4134], ["O", 0.2669, 0.2109, 0.2011], ["Sc", 0.8368, 0.9722, 0.5841], ["B", 0.6452, 0.6148, 0.8534], ["B", 0.2681, 0.8393, 0.7411], ["Sc", 0.4284, 0.4435, 0.0526], ["B", 0.153, 0.926, 0.8887], ["B", 0.9916, 0.1095, 0.394], ["Sc", 0.7227, 0.2596, 0.5725], ["O", 0.5358, 0.3712, 0.3296], ["O", 0.9037, 0.0349, 0.4234], ["O", 0.0774, 0.0089, 0.8818], ["O", 0.844, 0.0104, 0.8369], ["B", 0.9071, 0.4262, 0.6292], ["O", 0.2062, 0.6251, 0.5138], ["O", 0.6144, 0.0353, 0.157], ["Sc", 0.4537, 0.8096, 0.2774], ["B", 0.4927, 0.2455, 0.9877], ["O", 0.4469, 0.696, 0.1521], ["O", 0.031, 0.1816, 0.4693], ["O", 0.1603, 0.8678, 0.7861], ["O", 0.3128, 0.9186, 0.6708], ["B", 0.5935, 0.3286, 0.4223], ["B", 0.0113, 0.093, 0.1794], ["O", 0.0267, 0.0001, 0.1169], ["B", 0.284, 0.0252, 0.6449], ["B", 0.872, 0.6977, 0.459], ["O", 0.884, 0.3126, 0.6325], ["O", 0.3166, 0.7473, 0.7714], ["O", 0.1481, 0.6831, 0.3393], ["O", 0.9457, 0.8358, 0.9454], ["Sc", 0.6903, 0.1567, 0.0484], ["O", 0.8429, 0.8393, 0.6745], ["Sc", 0.6963, 0.4179, 0.238], ["O", 0.5798, 0.5356, 0.8085], ["B", 0.1501, 0.7002, 0.2241], ["B", 0.3672, 0.2005, 0.1533], ["O", 0.7658, 0.6816, 0.5079], ["Sc", 0.8816, 0.6394, 0.2102], ["Sc", 0.0563, 0.8488, 0.0656], ["O", 0.6173, 0.8032, 0.2295], ["O", 0.8276, 0.9557, 0.2515], ["B", 0.9676, 0.4261, 0.2617], ["O", 0.1947, 0.8838, 0.9832], ["B", 0.7815, 0.9665, 0.924], ["B", 0.4183, 0.3789, 0.3228], ["O", 0.0377, 0.1035, 0.2893], ["B", 0.5051, 0.045, 0.1968], ["O", 0.7181, 0.5931, 0.2652], ["B", 0.0674, 0.0742, 0.6879], ["O", 0.3316, 0.5908, 0.0299], ["O", 0.3937, 0.2609, 0.053], ["O", 0.9992, 0.9897, 0.6508], ["O", 0.8412, 0.2098, 0.9386], ["Sc", 0.8941, 0.3228, 0.0839], ["O", 0.9717, 0.1779, 0.1169], ["O", 0.46, 0.1486, 0.1947], ["Sc", 0.839, 0.1962, 0.7679], ["O", 0.9288, 0.6042, 0.9293], ["O", 0.8613, 0.513, 0.0903], ["O", 0.8678, 0.3705, 0.2537], ["O", 0.7145, 0.8775, 0.9349], ["Sc", 0.0537, 0.5525, 0.4582], ["O", 0.3578, 0.4474, 0.8762], ["O", 0.1641, 0.4392, 0.4108], ["B", 0.0159, 0.6356, 0.8522], ["O", 0.6909, 0.2852, 0.7353], ["O", 0.7285, 0.6695, 0.795], ["B", 0.3549, 0.4286, 0.763], ["O", 0.7929, 0.744, 0.1102], ["O", 0.9581, 0.4108, 0.9538], ["O", 0.7742, 0.1165, 0.6248], ["Sc", 0.695, 0.7456, 0.3717], ["O", 0.2318, 0.3132, 0.591], ["Sc", 0.0682, 0.2796, 0.595], ["Sc", 0.2045, 0.3423, 0.2811], ["O", 0.5457, 0.1527, 0.9668], ["O", 0.0595, 0.3842, 0.2068], ["O", 0.182, 0.0737, 0.6728], ["O", 0.8744, 0.7354, 0.3514]]}, "run_times": ["r²SCAN and HSE06 on the channel's crystal in our DFT code (4 atoms): 11 s on 16 vCPUs (Intel Xeon).", "melt, quench and vibrations of the glass with PET-MAD, 6 runs (120 atoms): 2,685 to 4,186 s each on 4 vCPUs (AMD EPYC).", "r²SCAN relaxation of the glass in our DFT code, 6 runs (120 atoms): 204 to 570 s each on 16 vCPUs (AMD EPYC, Intel Xeon).", "levels of the glass in our DFT code, once with HSE06 and twice with dielectric-dependent PBE0, 6 runs (120 atoms): 371 to 1,030 s each on 16 vCPUs (AMD EPYC, Intel Xeon).", "melt and quench of the insulator on the channel with PET-MAD, 10 runs (302 atoms): 877 to 1,706 s each on 16 vCPUs (AMD EPYC, Intel Xeon).", "r²SCAN relaxation of the stack in our DFT code, 10 runs (392 atoms): 403 to 826 s each on 16 vCPUs (AMD EPYC, Intel Xeon)."]}